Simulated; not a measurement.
{"formula": "Ca2Ru3Ir2B4", "space_group": "Fmmm", "property": "relaxed structure and formation energy", "method": {"name": "r²SCAN", "program": "dft", "known_error": "On alloys and other crystals with few anions or none in our tests, it missed measured formation enthalpies by 0.05 eV per atom and volumes by 1.5% on average. Its competing phases and elements may have used any of our builds. Put on one zero, their energies agreed within 0.13 meV per atom in nine of ten, but about one magnetic run in fifty ended in another state."}, "notes": ["A learned potential took the relaxation's first steps, and DFT finished it. No distortion of lower symmetry was looked for, except any that an order of spins or orbitals brings, so the crystal may be unstable against one.", "The values with spin–orbit coupling rest on a further run, with no atom moved. All the others leave it out.", "The hull is built from a list of measured and predicted phases of these elements, in the same method. Most of those were relaxed by a learned potential and then loosely by DFT, which in a few left the potential's cell as it was.", "In our tests the cohesive energies of 22 transition metals missed by 0.4 eV per atom on average, and a compound carries its elements' errors in proportion.", "The states at the Fermi level are averaged over about 0.1 eV.", "A label such as Ru1 counts that element's sites, in the structure's order.", "Our list of phases has no other structure of this formula, so none was compared."], "structure": {"cell": {"a": 5.542, "b": 9.741, "c": 11.256}, "sites": [["Ca", "8i", 0, 0, 0.3579], ["Ru", "4a", 0, 0, 0], ["Ru", "8f", 0.25, 0.25, 0.25], ["Ir", "8e", 0.25, 0.25, 0], ["B", "16m", 0, 0.1653, 0.132]], "relaxed_in": "r²SCAN", "before_relaxation": {"source": "a calculated one, made by putting other elements into a structure from the Materials Project or the Crystallography Open Database and relaxing it with the learned potential PET-OMat", "space_group": "Fmmm", "cell": {"a": 5.566, "b": 9.825, "c": 11.277}, "sites": [["Ca", "8i", 0, 0, 0.3573], ["Ru", "4a", 0, 0, 0], ["Ru", "8f", 0.25, 0.25, 0.25], ["Ir", "8e", 0.25, 0.25, 0], ["B", "16m", 0, 0.1638, 0.1327]]}}, "values": {"formation_energy_eV_per_atom": -0.479, "energy_above_hull_meV_per_atom": 66, "cohesive_energy_eV_per_atom": 6.12, "band_gap_eV": 0.0, "states_at_fermi_level_per_eV_per_atom": 0.55, "unenhanced_sommerfeld_coefficient_mJ_per_K2_per_mol_of_atoms": 1.31, "density_g_per_cm3": 8.87, "volume_Å3_per_atom": 13.81, "magnetic_order": "none", "formation_energy_with_spin_orbit_eV_per_atom": -0.475, "band_gap_with_spin_orbit_eV": 0.0, "states_at_fermi_level_with_spin_orbit_per_eV_per_atom": 0.55, "dimensions_of_bonding": 3, "is_polar": false, "nearest_neighbours_Å": {"Ru–B": 2.09, "Ir–B": 2.19, "Ca–B": 3.01}, "neighbours": {"Ca": "8 B (2 at 3.01, 4 at 3.21 and 2 at 3.26 Å), 6 Ru (4 at 3.05 and 2 at 3.20 Å), 3 Ca (1 at 3.20 and 2 at 3.68 Å) and 4 Ir at 3.23 Å", "Ru1": "4 B at 2.19 Å, 4 Ir at 2.80 Å and 4 Ca at 3.20 Å", "Ru2": "4 B at 2.09 Å, 2 Ru at 2.77 Å, 2 Ir at 2.81 Å and 4 Ca at 3.05 Å", "Ir": "4 B at 2.19 Å, 2 Ir at 2.77 Å, 4 Ru (2 at 2.80 and 2 at 2.81 Å) and 4 Ca at 3.23 Å", "B": "3 Ru (2 at 2.09 and 1 at 2.19 Å), 2 Ir at 2.19 Å and 4 Ca (1 at 3.01, 2 at 3.21 and 1 at 3.26 Å)"}, "lowest_mixture_of_other_formulas": [{"formula": "CaIr2B2", "space_group": "Fddd", "share_of_atoms": 0.455, "formation_energy_eV_per_atom": -0.779, "structure_is_from": "the Materials Project"}, {"formula": "CaRu2B2", "space_group": "I4/mmm", "share_of_atoms": 0.455, "formation_energy_eV_per_atom": -0.421, "structure_is_from": "Alexandria"}, {"formula": "Ru", "share_of_atoms": 0.091}], "energy_above_that_mixture_meV_per_atom": 66}, "notes_on_the_results": {"notes": ["The formation energy is relative to fcc Ca, hcp Ru, fcc Ir and α-rhombohedral B.", "No lower state came from starting with parallel or opposed spins."]}, "run_times": {"relaxation_and_ground_state": ["r²SCAN single point, 11 runs: from 6 s (11 atoms, 240 k-points, light settings) to 64 s (22 atoms, 120 k-points, spin-polarised, light settings) on 4 vCPUs, summing to 4.5 min.", "r²SCAN relaxation, 2 runs (11 atoms): 11 s (256 k-points, 5 steps) and 24 s (675 k-points, 4 steps) on 4 vCPUs (AMD EPYC 9R45).", "r²SCAN single point with band energies (11 atoms, 7×7×7 k-mesh, bands at 258 k-points): 19 s on 4 vCPUs (AMD EPYC 9R45).", "r²SCAN single point with density of states (11 atoms, 162 k-points, 1,296-point k-mesh for the density of states): 55 s on 4 vCPUs (Intel Xeon Platinum 8259CL).", "r²SCAN+SOC single point with density of states (11 atoms, 162 k-points, 1,296-point k-mesh for the density of states): 4.7 min on 4 vCPUs (AMD EPYC 7R43).", "Together these used 44 vCPU-minutes."]}}